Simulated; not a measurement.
{"formula": "LaOs4As12", "space_group": "Im-3", "property": "Bader charges", "method": {"name": "r²SCAN, with Bader's analysis of the density", "program": "our DFT code", "known_error": "In our tests on over 100 crystals, our DFT code's and VASP's mean charges of an element differed by 0.01 e in the median, and by about 0.3 e at most, in perchlorates, where our DFT code's match a calculation with all the electrons."}, "notes": ["A Bader charge is not an oxidation state: in a salt it's usually smaller, and in an alloy it also counts how the atoms share the space.", "Our own script averages the atoms' charges, and gives any maximum of the density on a bond between two like atoms of a non-metal or metalloid to those atoms.", "Electrons between the atoms, as in an electride, count as an atom's unless the density has a maximum there.", "The values leave out spin–orbit coupling."], "structure": {"cell": {"a": 8.576}, "sites": [["La", "2a", 0, 0, 0], ["Os", "8c", 0.25, 0.25, 0.25], ["As", "24g", 0, 0.1493, 0.3489]], "relaxed_in": "r²SCAN", "starting_structure": "a calculated one from the Materials Project"}, "values": {"mean_charges_e": {"La": 1.69, "Os": -0.13, "As": -0.1}, "mean_basin_volumes_Å3": {"La": 20.7, "Os": 18.2, "As": 18.5}}, "ground_state": {"method": "r²SCAN", "program": "our DFT code", "energy_above_hull_meV_per_atom": 0, "magnetic_order": "none"}, "notes_on_the_results": {"notes": ["The remaining notes are on the crystal's structure and ground state.", "The ground state's Fermi level lies about 0.9 eV below a gap of about 0.5 eV, with 1 hole between them for every 17 atoms."]}, "run_times": {"this_property": ["Our DFT code, r²SCAN single point with Bader charges (17 atoms, 256 k-points): 30 s on 4 vCPUs (AMD EPYC)."]}}